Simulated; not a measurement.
{"title": "Selective deposition: binding and first reactions of SiMe₃Cl [chlorotrimethylsilane] on bare Ru(0001)", "notation": "A star marks what is bound to the surface. Me is methyl.", "series": [{"series": "Selective deposition: SiMe₃Cl [chlorotrimethylsilane] on each surface", "what_changes": "the surface"}, {"series": "Selective deposition: each inhibitor on bare Ru(0001)", "what_changes": "the inhibitor"}], "method": {"slab": "The slab was cut from the bulk crystal, with 4 atomic layers. The lowest 2 are held at the bulk's places. For this record DFT relaxed all but the 32 held atoms of the slab's 64 (Ru₆₄), in a periodic cell of 10.79 by 10.79 Å at 120° (1.01 nm²) that is 25 Å high.", "dft": "Plane-wave PAW DFT, with a cutoff of 510 eV (around which the plane waves fade out), a 3×3 mesh of k-points shifted from Γ by 0.5 and 0.5 of a step, Gaussian smearing of 0.2 eV and a dipole correction. Each gas is one molecule in a box, at the same cutoff. Structures were converged on r²SCAN+rVV10's own forces, to 0.03 eV/Å unless a doubt says otherwise, by our optimiser, in which a learned potential only chooses the next point. Each energy is then a single point with a search for lower electronic states, magnetic ones included. The values in optB88-vdW, rev-vdW-DF2 and RPBE are such single points on r²SCAN+rVV10's structures, and not those methods' own minima or saddles. RPBE has no dispersion term, so can put a state that dispersion binds, as it does a large adsorbed molecule, far too high.", "search_for_poses": "Poses of the whole molecule were proposed by the learned potential PET-MAD-S 1.6.0 and another learned potential, from 240 starts and by brief heating. DFT relaxed 6 of the lowest. The bound state is the lowest that stayed whole, of those and of the reactions' own starts, and a lower one may exist.", "search_for_reactions": "The sorts of reaction were chosen by rule, from the molecule's groups and the face's sites. Each was searched with the potential PET-MAD (PET-MAD-S 1.6, learned from r²SCAN without spin), with D3(BJ) added, from many docked starts at a few sites of each kind and from the lowest poses, by climbing from half-made bonds and by driving them. DFT followed the likeliest paths of the likeliest sorts, going by their tops and by how firmly their products are held. A product is its own path's, and a lower one may lie at another site. A saddle has a negative curvature in DFT, and was followed down on both sides. No barrier was searched for between the gas, the bound state and a path's own start. A lower path, or another reaction altogether, may exist.", "warnings": "The optimiser's points go through the program's interface for dynamics, which can warn of a trajectory's energy whenever the search jumps to an unrelated structure. A real change of electronic state at a given structure shows against its single point, and is then listed as a doubt.", "states": "All of these are r²SCAN+rVV10's, unless a key names another method. An atom's number is its place in the cell, and a bonded neighbour is any atom within about 1.3 times the sum of the covalent radii, which at a saddle can be a mere contact. Energies count from the surface before the step, with any arriving gas far away. An imaginary wavenumber is from DFT's curvature along a direction that the optimiser's model gave, so its size is a lower limit. Where a molecule has no bound empty level, its LUMO is a state of its box. A d band's centre is taken from 10 eV below the Fermi level to 5 eV above. The dipole is the whole cell's, and is positive where its positive end is on top. Lists of vibrations hold the other atoms still, and so can give a smaller imaginary one. Positions are those of the molecule and the atoms that hold it, with the vacuum along +z."}, "known_errors": ["This method's transition states missed our check against measurements: r²SCAN+rVV10 put 18 of 19, mostly of small molecules on silicon and metals, lower against the gas than experiments do, and was off by 0.38 eV on average (76% of their mean size, or 3.7 decades in a rate at 250 °C), and rev-vdW-DF2 by 0.30 eV (59%). A second check judged r²SCAN+rVV10's mean errors by pass marks that we fixed beforehand. Its measurements are mostly of small molecules, and its desorptions mostly of weakly bound ones, near 200 K. The 55 free-energy barriers to desorption from metals were 22% off, mostly too high, which passes, but is no better than guessing one value for all (rev-vdW-DF2 was 30% off, mostly too low, and misses). Without Au and Ag r²SCAN+rVV10's error is 32%, which would miss. The 31 on bare oxides and graphite were 18% off, which passes (rev-vdW-DF2 was 29% off, and misses). The 20 prefactors of desorption were 1.5 decades off, mostly too high, which only just passes, but is no better than guessing one value for all. The 16 free-energy barriers to a first reaction on metals were 26% off, mostly too low, which misses (rev-vdW-DF2 was 26% off, mostly too low, and misses). The 14 free-energy barriers to a layer's decomposition on metals were 51% off, mostly too high, which misses, and is no better than guessing one value for all (rev-vdW-DF2 was 50% off, and misses). The worst was four times too high, in a perfect layer that left its fragments no free site, and 3 more layers gave no value. The 10 chances that a precursor reacts at a collision were 4.2 decades off, too high in 8, which misses, and is no better than guessing one value for all (rev-vdW-DF2 was 4.0 decades off, too high in 8, and misses). About half of those references are our estimates from the dose that saturates a face, whereas the calculation is for its best site. The 12 chances that H₂ or CH₄ reacts at a collision with a metal were 1.6 decades off, too high in 12, which passes (rev-vdW-DF2 was 1.0 decades off, too high in 10, and passes). The 43 full layers' densities were 27% off, which misses. On metals the outcome was right for 42 of 43 molecules that react on heating, and 18 of 27 that leave whole, which misses. Another 5 of its slowest cases hadn't ended. No rate was checked for a precursor of Mo, Ru or Hf, on a native oxide, or for any precursor on a layer.", "In r²SCAN+rVV10, 39 bound states moved by 0.02 eV on average (1% of the binding), and by 0.2 eV at most. The tops of 34 fastest reactions moved by 0.11 eV (11% of the barrier): four were lower by 0.1 to 0.5 eV, and three were higher, the worst by 0.8 and 1.2 eV. Once a slower reaction's top fell by 0.5 eV, which made it the fastest. Both searches share their potentials and their rules for sites, so they can miss the same path.", "Outside the rates, energies are electronic ones, extrapolated to no smearing, with no zero-point, thermal or entropy terms and no spin–orbit coupling. They hold for this slab and coverage, and the slab's size wasn't varied for this case.", "The face is one ideal slab, without steps, defects or impurities other than any that its description names, and it carries one such molecule in each cell.", "These are calculated steps on ideal slabs, and no forecast of whether or where a film grows, even where the methods agree. A rule that we built on such steps called 22 of 50 published cases of selective deposition rightly (44%), where always saying “no selectivity” gets 25."], "binding": {"value": {"quantity": "adsorption energy, which is negative where it binds. With its sign turned it's the barrier to desorption, if none lies in the way of adsorption", "eV": {"r²SCAN+rVV10": -0.87, "optB88-vdW": -0.76, "rev-vdW-DF2": -0.68, "RPBE": 0.34}, "agreement": "The slab's 3 methods with dispersion agree on the sign, and span 0.19 eV, or 22% of r²SCAN+rVV10's value. RPBE, without dispersion, has the opposite sign to r²SCAN+rVV10."}, "relaxed_poses_above_the_lowest_in_r²SCAN+rVV10_eV": "0.00 (it reacted), 0.04 (it reacted), 0.11 (it reacted), 1.34, 1.34, 1.69. These are the relaxations' own energies, before any search for a lower magnetic state.", "held_by": "1 bond between its Cl and the face's Ru", "shortest_distances_Å": {"its Cl to the face's Ru": 2.54}, "states": {"the surface alone": {"bonded_neighbours_Å": {"Ru49": "9 Ru at 2.57 to 2.70", "Ru54": "9 Ru at 2.57 to 2.70"}, "bader_charges_e": {"Ru49": -0.06, "Ru54": -0.06}, "work_function_eV": 5.15, "d_band_centres_from_the_fermi_level_eV": {"Ru49": -1.65, "Ru54": -1.65}, "dipole_e_Å": 0.02}, "the free molecule": {"bonded_neighbours_Å": {"H73": "C70 1.09", "Cl78": "Si65 2.08"}, "bader_charges_e": {"H73": 0.01, "Cl78": -0.81}, "homo_lumo_gap_eV": {"r²SCAN+rVV10": 7.09}}, "the bound molecule": {"bonded_neighbours_Å": {"Ru49": "Cl78 2.54, 9 Ru at 2.60 to 2.73", "Ru54": "9 Ru at 2.56 to 2.72", "H73": "C70 1.10", "Cl78": "Si65 2.14, Ru49 2.54"}, "bader_charges_e": {"Ru49": 0.04, "Ru54": -0.06, "H73": 0.02, "Cl78": -0.76, "sum over the atoms from the gas": 0.01}, "work_function_eV": 3.83, "dipole_e_Å": 0.75}}, "vibrations": {"method": "r²SCAN+rVV10, harmonic, with imaginary wavenumbers written as negative", "moving_atoms": "C3H9ClSi", "zero_point_energy_less_the_reactants_eV": -0.02, "wavenumbers_per_cm": [3116, 3102, 3101, 3100, 3050, 3049, 3020, 2954, 2953, 1452, 1446, 1430, 1420, 1420, 1411, 1275, 1267, 1265, 862, 853, 835, 765, 759, 691, 691, 668, 630, 413, 238, 224, 215, 186, 171, 165, 158, 145, 106, 65, 44, 32, 27, 17]}, "positions_Å": "Ru49 1.34 0.79 12.35; Ru54 2.71 3.14 12.30; Si65 1.34 2.10 16.19; C66 -0.20 3.07 15.87; H67 -0.32 3.84 16.64; H68 -0.16 3.59 14.90; H69 -1.09 2.44 15.88; C70 2.90 3.05 15.86; H71 3.03 3.82 16.63; H72 3.78 2.41 15.86; H73 2.86 3.58 14.90; C74 1.34 1.28 17.85; H75 2.22 0.65 17.98; H76 1.35 2.04 18.64; H77 0.46 0.66 17.98; Cl78 1.33 0.42 14.86"}, "reactions": [{"sort": "scission of one of its C–H bonds", "equation": "SiMe₃Cl → C₃H₈ClSi* + H*, by C–H scission", "reacting_bonds": {"where_the_path's_search_began": "at a C bonded to three H and one Si, with the molecule's H brought to a Ru atom bonded to nine Ru, and its C to a Ru atom bonded to nine Ru", "bonds_to_break": ["C66–H67"], "pairs_that_the_search_drew_together": ["H67–Ru55", "C66–Ru51"]}, "outcome": "One saddle was found on the path. The product has a lower form, which a learned potential found and DFT relaxed, and the way to it wasn't calculated. The reaction energy is that form's.", "values": [{"quantity": "barrier, from the bound molecule to the highest saddle", "eV": {"r²SCAN+rVV10": 0.55, "optB88-vdW": 0.72, "rev-vdW-DF2": 0.6, "RPBE": 0.97}, "agreement": "The slab's 3 methods with dispersion span 0.17 eV, or 31% of r²SCAN+rVV10's value."}, {"quantity": "energy of the highest saddle, from the reactants apart", "eV": {"r²SCAN+rVV10": -0.32, "optB88-vdW": -0.04, "rev-vdW-DF2": -0.08, "RPBE": 1.31}, "agreement": "The slab's 3 methods with dispersion agree on the sign, and span 0.28 eV, or 88% of r²SCAN+rVV10's value. RPBE, without dispersion, has the opposite sign to r²SCAN+rVV10."}, {"quantity": "reaction energy with all the products on the surface, from the reactants apart", "eV": {"r²SCAN+rVV10": -1.57, "optB88-vdW": -1.1, "rev-vdW-DF2": -1.24, "RPBE": 0.33}, "agreement": "The slab's 3 methods with dispersion agree on the sign, and span 0.47 eV, or 30% of r²SCAN+rVV10's value. RPBE, without dispersion, has the opposite sign to r²SCAN+rVV10."}], "states": [{"state": "the path's start", "is": "a minimum", "energy_eV": -0.86, "lengths_Å": {"C66–H67": 1.1, "H67–Ru55": 3.89, "C66–Ru51": 3.57}, "bonded_neighbours_Å": {"Ru51": "9 Ru at 2.56 to 2.73", "Ru55": "9 Ru at 2.56 to 2.73", "C66": "H69 1.09, H68 1.09, H67 1.10, Si65 1.85", "H67": "C66 1.10"}, "bader_charges_e": {"Ru51": -0.06, "Ru55": -0.06, "C66": -0.8, "H67": 0.02, "sum over the atoms from the gas": 0.01}, "work_function_eV": 3.84, "dipole_e_Å": 0.75, "other_bonds_since_the_reactants": "Ru56–Cl78 formed"}, {"state": "the saddle", "is": "a saddle", "energy_eV": -0.32, "lengths_Å": {"C66–H67": 1.49, "H67–Ru55": 3.25, "C66–Ru51": 2.31}, "imaginary_wavenumber_per_cm": 992, "bonded_neighbours_Å": {"Ru51": "H67 1.70, C66 2.31, 9 Ru at 2.64 to 2.74", "Ru55": "9 Ru at 2.56 to 2.74", "C66": "H69 1.10, H68 1.10, Si65 1.85, Ru51 2.31", "H67": "Ru51 1.70"}, "bader_charges_e": {"Ru51": 0.07, "Ru55": -0.04, "C66": -0.98, "H67": -0.02, "sum over the atoms from the gas": -0.18}, "work_function_eV": 3.92, "dipole_e_Å": 0.69, "other_bonds_since_the_reactants": "Ru56–Cl78 formed"}, {"state": "the path's end", "is": "a minimum", "energy_eV": -1.45, "lengths_Å": {"C66–H67": 2.82, "H67–Ru55": 3.29, "C66–Ru51": 2.18}, "bonded_neighbours_Å": {"Ru51": "H67 1.86, C66 2.18, 9 Ru at 2.64 to 2.78", "Ru55": "9 Ru at 2.55 to 2.76", "C66": "H68 1.13, H69 1.16, Si65 1.87, Ru51 2.18, Ru52 2.29, Ru63 2.46", "H67": "Ru51 1.86, Ru50 1.87, Ru62 1.89"}, "bader_charges_e": {"Ru51": 0.15, "Ru55": -0.04, "C66": -1.09, "H67": -0.27, "sum over the atoms from the gas": -0.59}, "work_function_eV": 4.0, "dipole_e_Å": 0.65, "other_bonds_since_the_reactants": "Ru50–H67, Ru51–H67, Ru52–C66, Ru52–H69, Ru56–Cl78, Ru62–H67 and Ru63–C66 formed"}, {"state": "the settled product", "bonded_neighbours_Å": {"Ru51": "C66 2.19, 9 Ru at 2.61 to 2.73", "Ru55": "9 Ru at 2.54 to 2.75", "C66": "H68 1.13, H69 1.16, Si65 1.87, Ru51 2.19, Ru52 2.31, Ru63 2.39", "H67": "Ru64 1.89, Ru60 1.89, Ru59 1.91"}, "bader_charges_e": {"Ru51": 0.07, "Ru55": -0.04, "C66": -1.1, "H67": -0.3}, "work_function_eV": 4.0, "dipole_e_Å": 0.65}], "vibrations_at_its_top": {"method": "r²SCAN+rVV10, harmonic, with imaginary wavenumbers written as negative", "moving_atoms": "C3H9ClRuSi", "zero_point_energy_less_the_reactants_eV": -0.18, "wavenumbers_per_cm": [3114, 3100, 3098, 3044, 3019, 3016, 2968, 2913, 1700, 1449, 1443, 1421, 1392, 1350, 1277, 1268, 1053, 943, 845, 801, 782, 741, 731, 679, 640, 584, 463, 414, 301, 242, 221, 200, 190, 176, 167, 166, 161, 126, 118, 110, 81, 56, 47, 39, -993]}, "positions_Å": {"the saddle": "Ru51 -1.36 5.45 12.39; Ru55 1.38 5.44 12.30; Ru56 0.01 7.81 12.34; Si65 -0.33 6.10 15.66; C66 -1.66 5.28 14.68; H67 -1.36 4.27 13.61; H68 -1.90 4.35 15.22; H69 -2.59 5.86 14.70; C70 -0.90 6.45 17.39; H71 -1.84 7.00 17.40; H72 -1.06 5.51 17.93; H73 -0.16 7.04 17.94; C74 1.31 5.24 15.66; H75 1.19 4.19 15.93; H76 1.82 5.25 14.68; H77 1.99 5.71 16.37; Cl78 -0.02 8.05 14.85", "the settled product": "Ru51 -1.38 5.46 12.34; Ru52 -2.72 7.78 12.31; Ru55 1.35 5.42 12.29; Ru56 0.02 7.79 12.34; Ru59 4.02 5.43 12.32; Ru60 2.71 7.81 12.31; Ru63 -4.03 5.44 12.32; Ru64 -5.41 7.81 12.31; Si65 -1.31 6.14 15.42; C66 -2.54 6.24 14.02; H67 4.05 7.02 13.39; H68 -3.47 5.70 14.37; H69 -2.83 7.36 14.18; C70 -2.05 6.82 16.98; H71 -1.30 6.93 17.76; H72 -2.51 7.79 16.81; H73 -2.83 6.14 17.35; C74 -0.46 4.53 15.75; H75 -1.20 3.71 15.71; H76 0.31 4.30 15.00; H77 -0.01 4.53 16.74; Cl78 0.15 7.62 14.89"}}, {"sort": "scission of its Si–Cl bond", "equation": "SiMe₃Cl → SiMe₃* + Cl*", "reacting_bonds": {"where_the_path's_search_began": "over one Ru atom", "bonds_to_break": ["Si65–Cl78"], "pairs_that_the_search_drew_together": ["Si65–Ru55", "Cl78–Ru55"]}, "outcome": "One saddle was found on the path. The product has a lower form, which a learned potential found and DFT relaxed, and the way to it wasn't calculated. The reaction energy is that form's.", "values": [{"quantity": "barrier, from the bound molecule to the highest saddle", "eV": {"r²SCAN+rVV10": 0.58, "optB88-vdW": 0.65, "rev-vdW-DF2": 0.56, "RPBE": 0.91}, "agreement": "The slab's 3 methods with dispersion span 0.09 eV, or 16% of r²SCAN+rVV10's value."}, {"quantity": "energy of the highest saddle, from the reactants apart", "eV": {"r²SCAN+rVV10": -0.29, "optB88-vdW": -0.11, "rev-vdW-DF2": -0.12, "RPBE": 1.25}, "agreement": "The slab's 3 methods with dispersion agree on the sign, and span 0.18 eV, or 62% of r²SCAN+rVV10's value. RPBE, without dispersion, has the opposite sign to r²SCAN+rVV10."}, {"quantity": "reaction energy with all the products on the surface, from the reactants apart", "eV": {"r²SCAN+rVV10": -2.29, "optB88-vdW": -1.73, "rev-vdW-DF2": -1.89, "RPBE": -0.17}, "agreement": "The slab's 3 methods with dispersion agree on the sign, and span 0.56 eV, or 24% of r²SCAN+rVV10's value. RPBE, without dispersion, has the same sign as r²SCAN+rVV10."}], "notes": ["In the potential, 9 of the 20 paths that were found reached the product with no saddle."], "states": [{"state": "the saddle", "is": "a saddle", "energy_eV": -0.29, "lengths_Å": {"Si65–Cl78": 2.44, "Si65–Ru55": 3.16, "Cl78–Ru55": 2.52}, "imaginary_wavenumber_per_cm": 159, "bonded_neighbours_Å": {"Ru55": "Cl78 2.52, 9 Ru at 2.60 to 2.74", "Si65": "C74 1.86, C66 1.86, C70 1.87, Cl78 2.44", "Cl78": "Si65 2.44, Ru60 2.52, Ru55 2.52, Ru56 2.55"}, "bader_charges_e": {"Ru55": -0.04, "Si65": 2.68, "Cl78": -0.63, "sum over the atoms from the gas": -0.09}, "work_function_eV": 3.82, "dipole_e_Å": 0.76, "other_bonds_since_the_reactants": "Ru56–Cl78 and Ru60–Cl78 formed"}, {"state": "the settled product", "bonded_neighbours_Å": {"Ru55": "C74 2.51, 9 Ru at 2.61 to 2.78, Si65 2.68", "Si65": "C66 1.89, C74 1.92, C70 1.92, Ru50 2.44, Ru55 2.68, Ru51 2.68", "Cl78": "Ru56 2.47, Ru57 2.49, Ru53 2.50"}, "bader_charges_e": {"Ru55": 0.03, "Si65": 2.19, "Cl78": -0.51}, "work_function_eV": 4.3, "dipole_e_Å": 0.47}]}, {"sort": "a reaction in which its Si–Cl bond parts", "equation": "SiMe₃Cl → SiC₂H₆* + CH₃* + Cl*", "reacting_bonds": {"where_the_path's_search_began": "as in a pose that reacted while it was relaxed", "bonds_to_break": ["Si65–Cl78"], "pairs_that_the_search_drew_together": ["Cl78–Ru58", "Si65–Ru60"]}, "outcome": "One saddle was found on the path. The product has a lower form, which a learned potential found and DFT relaxed, and the way to it wasn't calculated. The reaction energy is that form's.", "doubts": ["Some of these results are doubtful; see the notes after them."], "values": [{"quantity": "barrier, from the bound molecule to the highest saddle", "eV": {"r²SCAN+rVV10": 0.62, "optB88-vdW": 0.7, "rev-vdW-DF2": 0.61, "RPBE": 0.95}, "agreement": "The slab's 3 methods with dispersion span 0.09 eV, or 15% of r²SCAN+rVV10's value."}, {"quantity": "energy of the highest saddle, from the reactants apart", "eV": {"r²SCAN+rVV10": -0.25, "optB88-vdW": -0.06, "rev-vdW-DF2": -0.07, "RPBE": 1.29}, "agreement": "The slab's 3 methods with dispersion agree on the sign, and span 0.19 eV, or 76% of r²SCAN+rVV10's value. RPBE, without dispersion, has the opposite sign to r²SCAN+rVV10."}, {"quantity": "reaction energy with all the products on the surface, from the reactants apart", "eV": {"r²SCAN+rVV10": -2.57, "optB88-vdW": -1.87, "rev-vdW-DF2": -2.13, "RPBE": -0.25}, "agreement": "The slab's 3 methods with dispersion agree on the sign, and span 0.70 eV, or 27% of r²SCAN+rVV10's value. RPBE, without dispersion, has the same sign as r²SCAN+rVV10."}], "notes": ["Where two minima follow each other on the path, the saddle between them wasn't located. They can differ in conformation or in bonding."], "states": [{"state": "the saddle", "is": "a saddle", "energy_eV": -0.25, "lengths_Å": {"Si65–Cl78": 2.42, "Cl78–Ru58": 2.54, "Si65–Ru60": 3.98}, "imaginary_wavenumber_per_cm": 165, "bonded_neighbours_Å": {"Ru58": "Cl78 2.54, 9 Ru at 2.58 to 2.73", "Ru60": "9 Ru at 2.56 to 2.72", "Si65": "C66 1.86, C70 1.86, C74 1.87, Cl78 2.42", "Cl78": "Si65 2.42, Ru59 2.49, Ru54 2.53, Ru58 2.54"}, "bader_charges_e": {"Ru58": 0.02, "Ru60": -0.06, "Si65": 2.69, "Cl78": -0.64, "sum over the atoms from the gas": -0.08}, "work_function_eV": 3.79, "dipole_e_Å": 0.77, "other_bonds_since_the_reactants": "Ru54–Cl78 and Ru59–Cl78 formed"}, {"state": "the settled product", "bonded_neighbours_Å": {"Ru58": "Cl78 2.49, 9 Ru at 2.56 to 2.74", "Ru60": "9 Ru at 2.56 to 2.75", "Si65": "C66 1.88, C74 1.92, Ru59 2.33, Ru64 2.43, Ru63 2.63", "Cl78": "Ru53 2.47, Ru58 2.49, Ru54 2.51"}, "bader_charges_e": {"Ru58": 0.09, "Ru60": -0.03, "Si65": 1.85, "Cl78": -0.52}, "work_function_eV": 4.22, "dipole_e_Å": 0.52}], "notes_on_the_results": {"doubts": ["By the path's end, Ru49–C70, Ru59–Si65, Ru64–Si65 and Ru64–C70 formed, and Si65–C70 parted too. The energies include that."]}}], "rates": {"about": "Rates are by transition-state theory, from each named method's energies on r²SCAN+rVV10's structures, with a value for each temperature. The spread is the range of the methods' logarithms. rev-vdW-DF2 and optB88-vdW are close kin, so their agreement shows little. Gases are ideal, with their translation, rigid rotation, symmetry number and spin. Calculated vibrations are r²SCAN+rVV10's harmonic ones, of the whole molecule and of the surface's light atoms that it engages. A small imaginary one counts as real, and any under 50 cm⁻¹ is raised to that. Estimated vibrations come from a rule of ours, which turns a gas's rigid motions into soft vibrations and is fitted to calculated ones, so their prefactors are only typical ones. On 919 calculated states, most of them outside that fit, it misses the free energy's thermal part by 12% on average (about 13-fold in a rate at 280 °C), and by far more with bulky ligands, so it's shifted to match a like calculated state where there is one. Every site is taken to cover 0.2 nm², to match the calculated one, to ignore its neighbours and to trap each molecule that strikes it while it's empty. Desorption follows from that by detailed balance. “At once” marks a constant over kT/h, about 10¹³ s⁻¹, where this theory fails and no spread is given. A reaction's rate is how fast an unreacted site is converted for good, if that were its only reaction. A product can fall back until its by-product leaves, or until a further step uses it up, which is assumed to take a second. Only the time that a site spends unreacted is counted, so a rate can exceed that step's. An H atom that splits off an arriving molecule on a metal is assumed not to return. The rate includes the wait for a molecule, so it can't exceed the collisions, and methods that all reach that limit may still differ on the barrier. Tunnelling, other conformers and a weakly bound molecule's free gliding are left out, so the spread isn't the whole error. These are single steps on an ideal face, and not rates of growth.", "celsius": [150, 250, 350, 450], "gas_pressure_Pa": 10, "log10_collisions_with_a_site_per_second": [4.4, 4.3, 4.3, 4.3], "the_whole_molecule": {"vibrations": "calculated", "entropy_of_adsorption_J_per_mol_K_at_250_C_and_1_bar": -149, "desorption": {"log10_prefactor_per_second_at_250_C": 15.9, "arrhenius_activation_energy_eV_at_250_C": {"r²SCAN+rVV10": 0.78, "rev-vdW-DF2": 0.59, "optB88-vdW": 0.67}, "log10_rate_constant_per_second": {"r²SCAN+rVV10": [6.5, 8.4, 9.5, 10.4], "rev-vdW-DF2": [8.8, 10.2, 11.1, 11.7], "optB88-vdW": [7.9, 9.4, 10.4, 11.2], "spread": [2.3, 1.8, 1.6, 1.3]}}, "log10_share_of_sites_taken_if_it_did_not_react": {"r²SCAN+rVV10": [-2.2, -4.0, -5.2, -6.1], "rev-vdW-DF2": [-4.4, -5.8, -6.8, -7.4], "optB88-vdW": [-3.5, -5.1, -6.1, -6.9], "spread": [2.2, 1.8, 1.6, 1.3]}}, "reactions": [{"equation": "SiMe₃Cl → C₃H₈ClSi* + H*, by C–H scission", "note": "By r²SCAN+rVV10 at 250 °C its H could return within a second, so its rate holds only if that H is carried off.", "vibrations": "calculated", "over_its_transition_state_from_the_bound_molecule": {"log10_prefactor_per_second_at_250_C": 12.4, "arrhenius_activation_energy_eV_at_250_C": {"r²SCAN+rVV10": 0.4, "rev-vdW-DF2": 0.45, "optB88-vdW": 0.57}, "log10_rate_constant_per_second": {"r²SCAN+rVV10": [7.6, 8.5, 9.1, 9.6], "rev-vdW-DF2": [7.0, 8.0, 8.7, 9.2], "optB88-vdW": [5.5, 6.8, 7.7, 8.4], "spread": [2.1, 1.7, 1.4, 1.2]}}, "log10_reverse_rate_constant_per_second": {"r²SCAN+rVV10": [-1.3, 1.6, 3.6, 5.1], "rev-vdW-DF2": [-0.2, 2.6, 4.4, 5.8], "optB88-vdW": [1.0, 3.5, 5.2, 6.4], "spread": [2.3, 1.9, 1.6, 1.3]}, "log10_chance_that_a_colliding_molecule_reacts_before_it_leaves": {"r²SCAN+rVV10": [0.0, -0.2, -0.6, -0.9], "rev-vdW-DF2": [-1.8, -2.2, -2.4, -2.5], "optB88-vdW": [-2.3, -2.6, -2.7, -2.8], "spread": [2.3, 2.4, 2.1, 1.9]}, "log10_rate_per_site_per_second_if_it_were_the_only_reaction": {"r²SCAN+rVV10": [4.4, 4.1, 3.7, 3.4], "rev-vdW-DF2": [2.6, 2.2, 1.9, 1.8], "optB88-vdW": [2.0, 1.7, 1.6, 1.5], "spread": [2.4, 2.4, 2.1, 1.9]}}, {"equation": "SiMe₃Cl → SiMe₃* + Cl*", "vibrations": "calculated and estimated", "over_its_transition_state_from_the_bound_molecule": {"log10_prefactor_per_second_at_250_C": 12.0, "log10_rate_constant_per_second": {"r²SCAN+rVV10": [5.3, 6.6, 7.5, 8.1], "rev-vdW-DF2": [5.5, 6.8, 7.6, 8.2], "optB88-vdW": [4.5, 5.9, 6.9, 7.6], "spread": [1.0, 0.9, 0.7, 0.6]}}, "log10_rate_per_site_per_second_if_it_were_the_only_reaction": {"r²SCAN+rVV10": [3.1, 2.6, 2.2, 1.9], "rev-vdW-DF2": [1.1, 0.9, 0.8, 0.1], "optB88-vdW": [1.0, 0.8, 0.6, -0.9], "spread": [2.1, 1.8, 1.6, 2.8]}}, {"equation": "SiMe₃Cl → SiC₂H₆* + CH₃* + Cl*", "vibrations": "calculated and estimated", "over_its_transition_state_from_the_bound_molecule": {"log10_prefactor_per_second_at_250_C": 12.1, "log10_rate_constant_per_second": {"r²SCAN+rVV10": [4.9, 6.3, 7.2, 7.9], "rev-vdW-DF2": [5.0, 6.3, 7.3, 7.9], "optB88-vdW": [3.9, 5.5, 6.6, 7.3], "spread": [1.1, 0.8, 0.7, 0.6]}}, "log10_rate_per_site_per_second_if_it_were_the_only_reaction": {"r²SCAN+rVV10": [2.7, 2.2, 2.0, 1.8], "rev-vdW-DF2": [0.6, 0.5, 0.5, 0.5], "optB88-vdW": [0.5, 0.4, 0.4, -0.1], "spread": [2.2, 1.8, 1.6, 1.9]}}]}, "run_times": ["placing of the adsorbate's starts, by geometry alone: 3 s on 4 vCPUs (AMD EPYC).", "relaxations with a learned potential, and not DFT, 2 runs (78 atoms): 1 to 24 s each on one shared H100.", "anneals by molecular dynamics, and relaxations with a learned potential, and not DFT, 4 runs (78 atoms): 19 to 73 s each on one shared H100.", "search for poses with the learned potential PET-MAD-S 1.6.0 and D3 (78 atoms): 912 s on 16 vCPUs (AMD EPYC).", "r²SCAN+rVV10 relaxation, with the learned potential PET-MAD choosing the steps, 10 runs (64 to 78 atoms): 82 to 518 s each on 16 vCPUs (AMD EPYC).", "r²SCAN+rVV10 single point, with a search for lower electronic states, 15 runs (64 to 78 atoms): 472 to 951 s each on 16 vCPUs (AMD EPYC, Intel Xeon).", "r²SCAN+rVV10 relaxation of a molecule in the DFT code, with the learned potential PET-MAD choosing the steps (14 atoms): 22 s on 8 vCPUs (AMD EPYC).", "r²SCAN+rVV10 single point of a molecule in the DFT code, with a search for lower electronic states (14 atoms): 24 s on 8 vCPUs (AMD EPYC).", "search for the step's paths with the learned potential PET-MAD and D3(BJ), 2 runs (78 atoms): 722 to 1,964 s each on 16 vCPUs (AMD EPYC).", "r²SCAN+rVV10 search for saddles and their ends in the DFT code, with the learned potential PET-MAD choosing the steps, 3 runs (78 atoms): 2,340 to 4,876 s each on 16 vCPUs (AMD EPYC).", "rev-vdW-DF2 single point, with a search for lower electronic states, 5 runs (64 to 78 atoms): 245 to 323 s each on 16 vCPUs (AMD EPYC).", "optB88-vdW single point, with a search for lower electronic states, 5 runs (64 to 78 atoms): 218 to 373 s each on 16 vCPUs (AMD EPYC).", "RPBE single point, with a search for lower electronic states, 5 runs (64 to 78 atoms): 216 to 372 s each on 16 vCPUs (AMD EPYC, Intel Xeon).", "rev-vdW-DF2 single point of a molecule in the DFT code, with a search for lower electronic states (14 atoms): 27 s on 8 vCPUs (AMD EPYC).", "optB88-vdW single point of a molecule in the DFT code, with a search for lower electronic states (14 atoms): 27 s on 8 vCPUs (AMD EPYC).", "RPBE single point of a molecule in the DFT code, with a search for lower electronic states (14 atoms): 15 s on 8 vCPUs (AMD EPYC).", "rev-vdW-DF2 single points on 3 structures in the DFT code, with a search for lower electronic states, 3 runs (78 atoms): 704 to 1,024 s each on 16 vCPUs (AMD EPYC).", "optB88-vdW single points on 3 structures in the DFT code, with a search for lower electronic states, 3 runs (78 atoms): 722 to 1,107 s each on 16 vCPUs (AMD EPYC).", "RPBE single points on 3 structures in the DFT code, with a search for lower electronic states, 3 runs (78 atoms): 687 to 1,197 s each on 16 vCPUs (AMD EPYC).", "r²SCAN+rVV10 force constants by finite differences in the DFT code, 11 runs (64 to 78 atoms): 209 to 4,214 s each on 16 vCPUs (AMD EPYC, Intel Xeon).", "r²SCAN+rVV10 force constants by finite differences in the DFT code (14 atoms): 515 s on 8 vCPUs (AMD EPYC)."]}